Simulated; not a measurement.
{"formula": "Zr3Pd3Bi4", "space_group": "I-43d", "property": "electric field gradients and quadrupole couplings", "method": {"name": "r²SCAN", "program": "dft", "known_error": "In our tests on 74 crystals, 83 quadrupole couplings of various elements lay typically 10% from the measured ones, and within 25% four times in five, though small ones can be far off."}, "notes": ["The gradients are for atoms at rest. Vzz is the tensor's principal value of largest size. A coupling is the size of eQVzz/h, for the isotope's tabulated quadrupole moment Q (Stone, IAEA, INDC(NDS)-0833, 2021, and for Bi arXiv:2503.19488). The gradients are calculated with harder PAW data than usual, which can change the gradients at elements other than Bi by about a tenth.", "Spin–orbit coupling is left out, which can move the gradients at and beside Bi. In our tests it moved some heavy elements' by next to nothing, and Bi's in Bi₂Se₃ by over half.", "The remaining notes are on the crystal's structure and ground state.", "With spin–orbit coupling a gap in r²SCAN is usually too narrow, so it needn't be nearer the real one than the gap without."], "caution": "The crystal's structure or ground state is in some doubt; see the notes after the results.", "structure": {"cell": {"a": 9.62}, "sites": [["Zr", "12a", 0.375, 0, 0.25], ["Pd", "12b", 0.875, 0, 0.25], ["Bi", "16c", 0.0921, 0.0921, 0.0921]], "relaxed_in": "r²SCAN", "starting_structure": "a calculated one from the Alexandria database"}, "values": {"sites": {"Zr": {"Vzz_1e21_V_per_m2": 1.83, "asymmetry": 0.0, "isotope": "91Zr", "quadrupole_coupling_size_MHz": 7.79, "highest_NQR_line_MHz": 2.34}, "Pd": {"Vzz_1e21_V_per_m2": null}, "Bi": {"Vzz_1e21_V_per_m2": -20.9, "asymmetry": 0.0, "Vzz_axis": "along ⟨111⟩", "isotope": "209Bi", "quadrupole_coupling_size_MHz": 213, "highest_NQR_line_MHz": 35.5}}}, "ground_state": {"method": "r²SCAN", "program": "dft", "energy_above_hull_meV_per_atom": 85, "magnetic_order": "none"}, "notes_on_the_results": {"notes": ["In 10²¹ V/m², Vzz comes out as +1.83 (asymmetry 0.00) at Pd. That isn't given as a value, since it's what is left of large parts that cancel, on which our codes have disagreed.", "Among the atoms of Bi, Vzz lies along 4 different directions.", "By Löwdin's projections, Bi's p orbital along the axis of Vzz holds 1.28 electrons, and the two across it 1.16 each on average. These counts move charge from anions to cations, so they compare only between sites with like neighbours, and to about 0.03 electron. In our tests an imbalance of under 0.2 electron followed the gradient poorly.", "The remaining notes are on the crystal's structure and ground state.", "The ground state's band edges weren't searched for again with spin–orbit coupling, so its gap with that may be too wide.", "Spin–orbit coupling narrows the gap in r²SCAN little, if at all. In our tests on such compounds of Pb, Bi or Po, that gap was typically 20 to 30% narrower than HSE06's, which may itself be too wide."]}, "run_times": {"this_property": ["r²SCAN single point with electric field gradients (20 atoms, 5×5×5 k-mesh, 800 eV cutoff): 2.0 min on 4 vCPUs (Intel Xeon).", "r²SCAN single point (20 atoms, 5×5×5 k-mesh): 71 s on 4 vCPUs (Intel Xeon).", "Together these used 13 vCPU-minutes."]}}